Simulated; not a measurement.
{"formula": "Ca2GeO4", "space_group": "Pnma", "property": "point defect", "of": {"defect": "Li on Ca's site", "site": ["Ca", "4a", 0, 0, 0]}, "method": {"name": "HSE06 supercell at one k-point, with the atoms relaxed from where r²SCAN left them after a search in PBEsol, and corrected for its size, with r²SCAN's changes of energy in a larger supercell of 280 atoms", "program": "VASP 6.6.1, with our DFT code for the band gap and the permittivities, and pydefect 0.10.1 for the correction", "known_error": "Only two deep acceptors' levels were checked, which were 0.06 and 0.13 eV deeper than measured; it binds localised holes less deeply than our study in r²SCAN, by up to 2 eV in the widest gaps; those tests had no larger supercell and no relaxation in the hybrid."}, "notes": ["This Li has no valence electron left to give once the defect's charge is −1, so at +1 the further holes are on the host's atoms. Only the nearest neighbours are listed, so longer bonds may be left out. An element's sites are numbered in the order in which the structure lists them.", "The remaining notes are on the crystal's structure and ground state.", "The gap in r²SCAN is typically 20 to 30% too narrow, by our tests."], "caution": "Some of these results are doubtful; see the notes after them.", "structure": {"cell": {"a": 11.388, "b": 6.778, "c": 5.238}, "sites": [["Ca", "4a", 0, 0, 0], ["Ca", "4c", 0.2204, 0.25, 0.4922], ["Ge", "4c", 0.4039, 0.25, 0.9303], ["O", "4c", 0.0461, 0.25, 0.7124], ["O", "4c", 0.4072, 0.25, 0.2634], ["O", "8d", 0.1637, 0.5438, 0.2837]], "relaxed_in": "r²SCAN", "starting_structure": "a measured one from the Crystallography Open Database"}, "values": {"host_band_gap_eV": 5.49, "stable_charges": [1, 0, -1], "further_charges_may_be_stable": true, "transition_levels": [{"charges": "+1/0", "above_valence_band_eV": 0.67, "below_conduction_band_eV": 4.82}, {"charges": "0/-1", "above_valence_band_eV": 1.07, "below_conduction_band_eV": 4.43}], "capture_of_a_carrier": {"charge_before": 0, "captures": "electron", "zero_phonon_line_eV": 4.43, "relaxation_energy_eV": 1.37, "mean_phonon_energy_meV": 58, "huang_rhys_factor": 23.9, "classical_barrier_to_nonradiative_capture_eV": 1.69, "emission_peak_if_radiative_eV": 3.05, "emission_width_at_300_K_eV": 0.74}}, "ground_state": {"method": "r²SCAN", "program": "our DFT code", "energy_above_hull_meV_per_atom": 0, "magnetic_order": "none"}, "notes_on_the_results": {"notes": ["Charges from +1 to −1 were calculated, in a supercell of 112 atoms whose images lie 12.5 Å apart. There, at one mean-value k-point, away from Γ, VASP relaxed 65 defect structures with PBEsol, and then, with r²SCAN, the best at each charge that the defect held. A relaxation stops, often at its first step in the second functional, once it is predicted to gain under 4 meV more in the first or 8 meV in the second, and that gain is counted. One that runs out of steps may have up to 50 meV left. The size correction (after Kumagai and Oba) uses a static permittivity of 7.6 to 8.1 by axis. Each of two sites of Ca had its own search through the charges. The numbers here are for the site Ca1, on which the defect costs least in r²SCAN, to within 0.05 eV, at a charge of 0.", "VASP then relaxed the perfect cell and four of the defect's structures in HSE06, on the same lattice. The perfect cell's atoms moved by up to 0.01 Å, which gained 0.04 eV, and the defect's structures were given the same moves beforehand. The valence-band top is the perfect cell's highest level, moved by r²SCAN's step from its k-point to the true top. The gap of 5.49 eV is HSE06's by our DFT code on r²SCAN's structure, plus the 0.03 eV by which relaxing widened it at the cell's k-point.", "With r²SCAN, VASP also relaxed the states that are stable or nearly so in a larger supercell, of 280 atoms whose images lie 16.9 Å apart, and corrected them likewise. That changed their energies by 0.00 eV at 0 and −0.02 eV at −1. HSE06 wasn't run in that cell, and its energies at those charges are given the same changes.", "As the Fermi level rises through the gap, the defect's charge goes from +1 to 0, then −1. (+1/0) lies 0.67 eV above the valence-band top and 4.82 eV below the conduction-band bottom. (0/−1) lies 1.07 eV above the valence-band top and 4.43 eV below the conduction-band bottom.", "Counting from the valence-band top, the study from r²SCAN's energies, in HSE06's gap of 5.46 eV on r²SCAN's structure, has (0/−1) at 1.78 eV. That study's energy at a charge of 0 isn't plain r²SCAN's, whose self-interaction tends to spread a carrier. The trapped hole's energy is taken from its orbital, as calculated in the same structure without that carrier.", "At a charge of −1, it has 6 O at 2.21 to 2.47 Å, where Ca had 6 O at 2.32 to 2.40 Å. At a charge of 0, with one unpaired electron and 82% of the atoms' spin on one O, it has 5 O at 2.09 to 2.37 Å, where Ca had 6 O at 2.32 to 2.40 Å (of which 1 O is now 2.92 Å away), and lies 0.3 Å off the site. At a charge of +1, it has 5 O at 1.99 to 2.34 Å, where Ca had 6 O at 2.32 to 2.40 Å (of which 1 O is now 2.68 Å away), and lies 0.5 Å off the site, and 2 O atoms have moved 1.0 to 1.1 Å off their sites, and two O have formed a bond of 1.49 Å.", "At a charge of 0 the run of a structure that isn't among the stable ones in r²SCAN didn't finish soundly, and is left out.", "The defect's own relaxation in HSE06 gained 0.03 eV at +1, 0.02 eV at 0 and 0.01 eV at −1. With self-interaction taken out, the study in r²SCAN traps a hole 1.78 eV from the valence-band top, at a charge of 0. Methods can differ by half an eV or more on such a carrier, even on one structure.", "At a charge of 0 the defect can capture an electron from the conduction-band bottom, which frees 4.43 eV. The atoms then move, by 2.7 amu^½ Å in mass-weighted distance, and give 1.37 eV to phonons, so the emission peaks at 3.05 eV. Of that relaxation, 0.34 eV is the correction for the cell's size, mostly for the ions' polarisation beyond it. The motion and its forces are only those within the cell. By the forces that set off that motion, the phonons' mean energy is 58 meV, and so the Huang–Rhys factor is 24. That makes the band 0.66 eV wide at half its height in the cold, and 0.74 eV at 300 K. The two states' parabolas cross 1.7 eV up, which is the classical barrier to capture without light. Any error in HSE06's gap passes into these energies. Stiff modes rule the phonons' mean energy, so the Huang–Rhys factor is a lower bound. In our one test, HSE06 put the emission of C in GaN 0.6 eV too low.", "The levels on the other site are only for information, and are from r²SCAN's energies in the first supercell, counted from HSE06's valence-band top. On Ca2 it costs 0.70 eV more in mid-gap, and has (+2/0) unsettled at 0.73 eV; (0/−1) at 1.77 eV.", "No starting structure put a second hole into the first one's distortion, so a state with two may lie lower than any here, which would deepen its level or add one.", "In the study in r²SCAN, the last hole at a charge of +1 is bound hardly more deeply, if at all, than one that traps itself in the perfect crystal, which gains 0.78 eV with its self-interaction avoided. So it may belong or pass to the host, and that charge may not be stable. HSE06 often makes so wide a gap too narrow, by a few tenths of an eV or, in the widest, by over 2 eV, so levels may lie further from one edge or both than is given, and one just inside the true gap may be missed.", "The remaining notes are on the crystal's structure and ground state.", "Learned potentials relaxed some other structures of this formula and put them higher, and DFT didn't calculate them, so one may still be lower."]}, "run_times": {"this_property": ["Our DFT code, r²SCAN single point (28 atoms, 24 k-points): 15 s on 4 vCPUs (AMD EPYC).", "Our DFT code, HSE06 single point with band energies (28 atoms, 18 k-points, bands at 6 k-points): 3.6 min on 16 vCPUs (AMD EPYC).", "Our DFT code, r²SCAN single point with band energies (28 atoms, 64 k-points, bands at 4 k-points): 23 s on 16 vCPUs (AMD EPYC).", "Our DFT code, r²SCAN DFPT Γ-point phonons, permittivity and Born charges with their ground state (28 atoms, 24 k-points, further k-points of its own for the field's response): 71 s on 16 vCPUs (AMD EPYC).", "pydefect, finite-size charge corrections, 87 runs: 2 to 4 s each on 4 vCPUs, summing to 4.0 min.", "Its runs, timed or not, include those on the perfect crystal, and the semilocal search for the defect's structures."]}}